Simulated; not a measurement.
{"material": "amorphous Hf₀.₆Nb₀.₄O₁.₆N₀.₄ on GaN", "family": "amorphous insulators on GaN and silicon carbide", "design": {"channel": "GaN", "host": "Hf", "guest": "Nb", "share": 0.4, "nitrogen": 0.2}, "what": "one cell of amorphous Hf₀.₆Nb₀.₄O₁.₆N₀.₄", "formula": "Hf21Nb14N14O56", "method": "Quenched from the melt with the learned potential PET-MAD, which also gave the vibrations, and relaxed with its cell in r²SCAN (our DFT code). The gap with vibrations is from one snapshot, so its difference from the gap at rest is noisy. A gap is at Γ. It passes over one filled level for every 20 anions, and up to as many empty ones that are spread over fewer than ten atoms. The optical permittivity is from r²SCAN in VASP.", "check_against_measurements": {"summary": "Barriers for holes were compared with 18 photoemission values from three groups, mostly of simple oxides on GaN. A change of insulator within one group's values was 0.63 eV off, against 1.03 eV for predicting no change, but among the metal oxides alone it was hardly better than predicting no change. Barriers for electrons failed the same check (1.6 eV off, no better than no change), and oxynitrides, the interface's own dipole and the other properties are unchecked.", "properties": {"barrier for holes": {"bar": "missed, with an error in a change of 0.63 eV, where 0.5 was allowed and predicting no change gives 1.03", "least_change_taken_as_resolved": "0.65 eV"}}, "failed": {"barrier for electrons": "an error in a change of 1.63 eV, against a bar of 0.50 and 1.60 for predicting no change"}}, "known_limit": "Against 12 measured cases on GaN and SiC, ten of this method's conduction edges were within about 0.8 eV, as often high as low. MgO's was about 3 eV too low, and that of an oxide of Al and Ti 1.5 eV too high. So a change in the barrier for electrons between insulators was no better than predicting none.", "caveats": ["By our own rule, a cell is partly crystallised if its cations' strongest Bragg peak is over half a perfect crystal's. Glassy ones have 0.15 to 0.4 of it, and some lie between.", "The hybrid's gaps of these glasses can miss those of real films by about 2 eV either way. Silica's is 9.9 eV against a measured 8.9 (Afanas'ev and Stesmans, 2000), and MgO's barriers on GaN are 2.3 eV for holes and 0.1 for electrons, against a measured 1.2 and 2.8 (Supardan and colleagues, 2019)."], "quench_ps": 13.8, "partly_crystallised": false, "density_g_cm3": 7.064, "optical_permittivity_zz": 4.899, "gap_ev": {"r2scan": 2.74, "hse06": 3.57, "dielectric_dependent_pbe0": 3.966, "dielectric_dependent_pbe0_with_vibrations": 3.776}, "cations": {"Hf": {"anions_around": 6.19, "median_bond_angstrom": 2.128}, "Nb": {"anions_around": 5.5, "median_bond_angstrom": 2.011}}, "largest_force_left_ev_angstrom": 0.05, "structure_from_learned_potential": {"lattice_angstrom": [[11.473, 0.0, 0.0], [0.0, 11.473, 0.0], [0.0, 0.0, 11.473]], "sites_fractional": [["O", 0.7219, 0.1391, 0.7286], ["Hf", 0.7682, 0.6104, 0.3737], ["Nb", 0.3493, 0.6427, 0.8923], ["O", 0.8624, 0.5521, 0.9849], ["Hf", 0.007, 0.2139, 0.1267], ["Hf", 0.9079, 0.4068, 0.8777], ["N", 0.016, 0.0502, 0.8177], ["O", 0.3899, 0.0047, 0.5464], ["O", 0.6373, 0.6564, 0.2542], ["N", 0.2001, 0.9996, 0.6855], ["O", 0.7228, 0.4582, 0.2789], ["O", 0.1707, 0.1939, 0.1853], ["O", 0.4844, 0.6721, 0.7768], ["Nb", 0.1048, 0.9206, 0.8029], ["O", 0.4458, 0.0451, 0.7961], ["Nb", 0.3558, 0.368, 0.6744], ["Hf", 0.8714, 0.6959, 0.8566], ["Nb", 0.0036, 0.6374, 0.0879], ["Hf", 0.6066, 0.0945, 0.8458], ["Hf", 0.3732, 0.4358, 0.372], ["O", 0.7219, 0.7198, 0.7812], ["O", 0.757, 0.2585, 0.462], ["O", 0.102, 0.5999, 0.5728], ["N", 0.2482, 0.5795, 0.3534], ["N", 0.6821, 0.1915, 0.2357], ["Hf", 0.5471, 0.631, 0.6051], ["Nb", 0.326, 0.1241, 0.2337], ["O", 0.8653, 0.6305, 0.1974], ["O", 0.8137, 0.2688, 0.9407], ["Nb", 0.35, 0.0916, 0.6783], ["N", 0.3759, 0.0042, 0.1333], ["O", 0.0118, 0.7722, 0.7684], ["O", 0.0432, 0.3368, 0.7852], ["O", 0.8992, 0.4892, 0.4076], ["O", 0.7387, 0.442, 0.8102], ["Nb", 0.9617, 0.9216, 0.1113], ["O", 0.6397, 0.9336, 0.8783], ["Hf", 0.5589, 0.0578, 0.1609], ["Nb", 0.8778, 0.876, 0.4198], ["O", 0.6931, 0.6052, 0.5271], ["O", 0.0977, 0.3849, 0.43], ["O", 0.886, 0.9022, 0.256], ["N", 0.6244, 0.401, 0.0438], ["Nb", 0.7216, 0.2689, 0.0768], ["Hf", 0.59, 0.7709, 0.8838], ["O", 0.9317, 0.2106, 0.6147], ["O", 0.4519, 0.575, 0.4697], ["O", 0.7098, 0.8674, 0.4245], ["O", 0.1522, 0.1548, 0.5386], ["Hf", 0.1077, 0.6113, 0.7403], ["O", 0.2398, 0.716, 0.7959], ["O", 0.4948, 0.7852, 0.5452], ["O", 0.2049, 0.9174, 0.9312], ["O", 0.0321, 0.9303, 0.4539], ["O", 0.8642, 0.3286, 0.1533], ["Hf", 0.3699, 0.7205, 0.4011], ["O", 0.3018, 0.4121, 0.5389], ["Hf", 0.1796, 0.3859, 0.9085], ["Nb", 0.5969, 0.2043, 0.3804], ["O", 0.8461, 0.9893, 0.5531], ["O", 0.4512, 0.4962, 0.9305], ["O", 0.2501, 0.8076, 0.4766], ["Hf", 0.1375, 0.2289, 0.3829], ["O", 0.0397, 0.3312, 0.0045], ["N", 0.6391, 0.6798, 0.0232], ["N", 0.1416, 0.7283, 0.119], ["O", 0.4873, 0.8352, 0.3263], ["O", 0.1143, 0.9527, 0.1453], ["O", 0.4322, 0.2291, 0.6221], ["O", 0.4507, 0.2317, 0.1553], ["Hf", 0.2633, 0.8662, 0.0821], ["Nb", 0.4368, 0.3762, 0.0731], ["Hf", 0.8427, 0.3428, 0.3343], ["O", 0.9088, 0.7169, 0.4251], ["O", 0.5404, 0.2735, 0.8444], ["N", 0.4881, 0.082, 0.3322], ["O", 0.2342, 0.0525, 0.3524], ["O", 0.3483, 0.7342, 0.2126], ["N", 0.9329, 0.7906, 0.0085], ["N", 0.3846, 0.4797, 0.1858], ["O", 0.302, 0.2787, 0.3432], ["O", 0.9156, 0.0757, 0.0742], ["O", 0.9752, 0.2172, 0.3063], ["Hf", 0.5454, 0.9346, 0.4552], ["Hf", 0.5326, 0.7595, 0.1588], ["Hf", 0.1927, 0.9655, 0.4997], ["Nb", 0.5855, 0.423, 0.8486], ["N", 0.4076, 0.7585, 0.9931], ["O", 0.2516, 0.2412, 0.7495], ["O", 0.6293, 0.1359, 0.0149], ["O", 0.9399, 0.5562, 0.7731], ["N", 0.2224, 0.5457, 0.9937], ["O", 0.2507, 0.4795, 0.7661], ["Hf", 0.0727, 0.5494, 0.4136], ["Hf", 0.0767, 0.1763, 0.7055], ["N", 0.0977, 0.5599, 0.945], ["O", 0.0773, 0.5344, 0.2113], ["Hf", 0.7232, 0.5587, 0.1166], ["O", 0.6323, 0.0874, 0.5081], ["Nb", 0.2392, 0.5968, 0.181], ["Nb", 0.7916, 0.1347, 0.5838], ["O", 0.3141, 0.3116, 0.9862], ["O", 0.5244, 0.3474, 0.3952], ["O", 0.5021, 0.4598, 0.6959], ["O", 0.6195, 0.9033, 0.139]]}, "structure_after_r2scan": {"lattice_angstrom": [[11.318, 0.456, 0.017], [0.456, 10.982, 0.027], [0.017, 0.027, 11.634]], "sites_fractional": [["O", 0.7279, 0.1311, 0.7214], ["Hf", 0.7621, 0.6272, 0.3581], ["Nb", 0.3229, 0.652, 0.8928], ["O", 0.8438, 0.5591, 0.9808], ["Hf", 0.0408, 0.1899, 0.1325], ["Hf", 0.9005, 0.4157, 0.873], ["N", 0.9883, 0.0618, 0.7913], ["O", 0.3908, 0.0097, 0.563], ["O", 0.6133, 0.6594, 0.2383], ["N", 0.2078, 0.9942, 0.7077], ["O", 0.7206, 0.4638, 0.2672], ["O", 0.2014, 0.2211, 0.204], ["O", 0.4409, 0.6828, 0.7721], ["Nb", 0.0786, 0.919, 0.8007], ["O", 0.4779, 0.9978, 0.8097], ["Nb", 0.3616, 0.3725, 0.6848], ["Hf", 0.8199, 0.7214, 0.8582], ["Nb", 0.9884, 0.6398, 0.0847], ["Hf", 0.6371, 0.0679, 0.8448], ["Hf", 0.3714, 0.4376, 0.3764], ["O", 0.6697, 0.6785, 0.7659], ["O", 0.7621, 0.2585, 0.4543], ["O", 0.0835, 0.6117, 0.578], ["N", 0.2381, 0.5899, 0.353], ["N", 0.6991, 0.1872, 0.2326], ["Hf", 0.5673, 0.6325, 0.6167], ["Nb", 0.3416, 0.1089, 0.2462], ["O", 0.8444, 0.6385, 0.187], ["O", 0.8261, 0.2606, 0.9267], ["Nb", 0.3601, 0.075, 0.7052], ["N", 0.3999, 0.9845, 0.1404], ["O", 0.9696, 0.788, 0.7681], ["O", 0.0423, 0.3574, 0.7767], ["O", 0.8978, 0.4869, 0.3939], ["O", 0.7357, 0.4272, 0.7986], ["Nb", 0.9816, 0.9137, 0.0929], ["O", 0.6975, 0.8926, 0.8532], ["Hf", 0.5805, 0.0599, 0.1592], ["Nb", 0.9063, 0.8757, 0.4036], ["O", 0.6977, 0.5969, 0.5119], ["O", 0.1066, 0.3888, 0.4487], ["O", 0.9169, 0.9194, 0.2521], ["N", 0.6303, 0.3902, 0.038], ["Nb", 0.7538, 0.2496, 0.0683], ["Hf", 0.5466, 0.7869, 0.8648], ["O", 0.9289, 0.2294, 0.6088], ["O", 0.4553, 0.5845, 0.4738], ["O", 0.7311, 0.84, 0.4057], ["O", 0.1466, 0.1487, 0.5421], ["Hf", 0.0755, 0.6135, 0.7418], ["O", 0.1958, 0.7275, 0.8058], ["O", 0.5451, 0.8067, 0.5814], ["O", 0.1215, 0.9143, 0.9563], ["O", 0.0591, 0.9027, 0.4571], ["O", 0.8783, 0.3258, 0.1433], ["Hf", 0.362, 0.718, 0.3945], ["O", 0.3135, 0.4178, 0.5479], ["Hf", 0.1802, 0.3781, 0.9081], ["Nb", 0.6088, 0.2032, 0.3751], ["O", 0.8628, 0.9896, 0.5339], ["O", 0.4426, 0.4989, 0.9314], ["O", 0.281, 0.7968, 0.5194], ["Hf", 0.1505, 0.2327, 0.3893], ["O", 0.0563, 0.2981, 0.9952], ["N", 0.6178, 0.6974, 0.0052], ["N", 0.1063, 0.7625, 0.132], ["O", 0.4834, 0.8318, 0.3411], ["O", 0.1298, 0.0171, 0.1405], ["O", 0.4395, 0.2156, 0.6524], ["O", 0.4568, 0.2234, 0.154], ["Hf", 0.2507, 0.874, 0.0881], ["Nb", 0.4371, 0.3749, 0.0747], ["Hf", 0.8444, 0.3411, 0.3229], ["O", 0.9289, 0.7064, 0.4006], ["O", 0.5497, 0.2548, 0.8499], ["N", 0.5044, 0.0793, 0.3308], ["O", 0.2495, 0.0364, 0.362], ["O", 0.3331, 0.7472, 0.2076], ["N", 0.9031, 0.7988, 0.0073], ["N", 0.3695, 0.4765, 0.1871], ["O", 0.3222, 0.2685, 0.3679], ["O", 0.9113, 0.0818, 0.0763], ["O", 0.9937, 0.2155, 0.3051], ["Hf", 0.571, 0.9218, 0.4556], ["Hf", 0.5151, 0.785, 0.1479], ["Hf", 0.209, 0.962, 0.5182], ["Nb", 0.5883, 0.4105, 0.857], ["N", 0.3851, 0.7872, 0.9771], ["O", 0.2513, 0.2366, 0.7607], ["O", 0.6585, 0.1121, 0.0091], ["O", 0.9077, 0.5741, 0.7739], ["N", 0.1981, 0.5505, 0.9928], ["O", 0.2443, 0.485, 0.7703], ["Hf", 0.0655, 0.5603, 0.4166], ["Hf", 0.0761, 0.1859, 0.7024], ["N", 0.077, 0.5564, 0.9437], ["O", 0.0626, 0.543, 0.221], ["Hf", 0.7054, 0.5639, 0.1078], ["O", 0.6438, 0.0844, 0.505], ["Nb", 0.2162, 0.609, 0.1761], ["Nb", 0.8014, 0.1396, 0.5795], ["O", 0.3245, 0.3055, 0.983], ["O", 0.5355, 0.3571, 0.3895], ["O", 0.5048, 0.4578, 0.7039], ["O", 0.6421, 0.8949, 0.1563]]}, "run_times": ["r²SCAN and HSE06 on the channel's crystal in our DFT code (4 atoms): 11 s on 16 vCPUs (Intel Xeon).", "melt, quench and vibrations of the glass with PET-MAD, 6 runs (105 atoms): 1,153 to 2,369 s each on 4 vCPUs (AMD EPYC, Intel Xeon).", "r²SCAN relaxation of the glass in our DFT code, 6 runs (105 atoms): 283 to 1,343 s each on 16 vCPUs (AMD EPYC, Intel Xeon).", "levels of the glass in our DFT code, once with HSE06 and twice with dielectric-dependent PBE0, 6 runs (105 atoms): 607 to 931 s each on 16 vCPUs (Intel Xeon).", "melt and quench of the insulator on the channel with PET-MAD, 10 runs (281 atoms): 701 to 1,917 s each on 16 vCPUs (AMD EPYC, Intel Xeon).", "r²SCAN relaxation of the stack in our DFT code, 10 runs (371 atoms): 555 to 1,282 s each on 16 vCPUs (AMD EPYC, Intel Xeon)."]}